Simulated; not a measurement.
{"formula": "NaSr3OsO6", "space_group": "R-3c", "property": "refractive index and optical absorption", "method": {"name": "r²SCAN by independent particles, moved to HSE06's gap, without excitons, local fields, phonons or spin–orbit coupling", "program": "dft", "known_error": "We have no test on magnets, and in our tests on 54 other crystals with direct gaps over 1.2 eV, it missed the refractive index measured below the gap by 3% on average."}, "notes": ["In a magnet one shift for all transitions is crude, and those within an ion's own shell, which colour many such crystals, are missing. If p, d or f levels of Os form a band edge, spin–orbit coupling mixes them, which can brighten a weak or forbidden transition, though not one that parity forbids.", "Spin–orbit coupling, which is left out, may change the gap and this spectrum.", "The onsets share the error of HSE06's gap. In our one test on a magnet of a 4d or 5d metal HSE06's gap was about 2 eV wider than the measured one, and in 44 magnetic insulators of 3d metals it missed by 0.7 eV on average.", "Coordinates of k are in the reciprocal axes of the conventional cell.", "The remaining notes are on the crystal's structure and ground state.", "With spin–orbit coupling a gap in r²SCAN is usually too narrow, so it needn't be nearer the real one than the gap without.", "The magnetic orders were compared without spin–orbit coupling, which is strong on Os, and can change which is lowest.", "r²SCAN can choose the wrong magnetic order, or give one to a crystal that really has none."], "caution": "The crystal's structure or ground state is in some doubt; see the notes after the results.", "structure": {"cell": {"a": 9.663, "c": 11.538}, "sites": [["Na", "6a", 0, 0, 0.25], ["Sr", "18e", 0.3564, 0, 0.25], ["Os", "6b", 0, 0, 0], ["O", "36f", 0.023, 0.1776, 0.4003]], "relaxed_in": "r²SCAN", "starting_structure": "a guess, made by putting other elements into another crystal's structure, and relaxing or resizing it with learned potentials"}, "values": {"refractive_index_at_long_wavelengths": 2.04, "electronic_permittivity": 4.15, "refractive_index_at_589_nm": 2.14, "refractive_index_at_589_nm_by_polarisation": {"across c": 2.14, "along c": 2.16}, "birefringence_at_long_wavelengths": 0.009, "birefringence_at_589_nm": 0.023, "abbe_number": 8.1, "onset_of_direct_absorption_at_1_per_μm_eV": 2.8, "onset_above_band_gap_eV": 0.02, "onset_of_direct_absorption_at_10_per_μm_eV": 2.9, "direct_absorption_at_589_nm_per_μm": 0, "efficiency_of_an_ideal_solar_cell_0.5_μm_thick_by_direct_absorption_percent": 5.0}, "ground_state": {"method": "r²SCAN", "program": "dft", "energy_above_hull_meV_per_atom": 0, "magnetic_order": "antiferromagnetic"}, "notes_on_the_results": {"notes": ["Every transition is moved up by 1.24 eV, which makes the least direct gap 2.80 eV, as in HSE06. That is also its band gap, to within 0.02 eV.", "The transition across r²SCAN's least direct gap, at the zone-boundary point k = (0.5, 0, 0.5), is weak: its Kane energy 2|p|²/m is 0.11 eV, as a mean over polarisations (0.15 across c and 0.02 along c). No transition at that point up to 3.0 eV higher has a mean Kane energy of 1 eV.", "The polarisations' onsets lie close together: their spread, from where one reaches 1 per μm to where all do, is 0.05 eV.", "Up to 10 eV, the mean ε₂, smoothed by 0.1 eV, has 5 peaks, of which the lowest in energy and the most prominent are 3.3 at 3.0 eV, 4.1 at 5.0 eV, 4.4 at 7.9 eV and 5.6 at 9.4 eV.", "Sunlight (AM1.5G) offers 3.3 mA/cm² above the band gap of 2.78 eV, of which a film 500 nm thick on a mirror, with no reflection at its front, absorbs 2.2. With only the radiative loss of a perfect absorber with that gap, a film's efficiency would be 5.0%.", "The remaining notes are on the crystal's structure and ground state.", "Without a U, the gap in r²SCAN of a compound with moments on an open d shell can be several times too narrow."]}, "run_times": {"this_property": ["HSE06 single point with band energies (22 atoms, 3×3×3 k-mesh, bands at 3 k-points, spin-polarised): 99 s on 16 vCPUs (Intel Xeon).", "r²SCAN single point with independent-particle optics (22 atoms, 128 k-points, 198 bands, k·p interpolation between the k-points, spin-polarised): 42 s on 16 vCPUs (AMD EPYC).", "r²SCAN single point with independent-particle optics (22 atoms, 128 k-points, 1 k-point for the optics, 72 empty bands, spin-polarised): 23 s on 16 vCPUs (AMD EPYC).", "Together these used 44 vCPU-minutes."]}}